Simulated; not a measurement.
{"formula": "BaPd2O3", "space_group": "I4_1/amd", "property": "band gap", "method": {"name": "HSE06, without phonons or spin–orbit coupling, but for the values that name the coupling", "program": "dft", "known_error": "We have no test on such crystals, and in our tests on nine compounds of Pd, Pt or Ir without moments, none an oxide, fluoride or chloride, HSE06 missed the measured gap by 0.3 eV on average, either way."}, "notes": ["If this gap lies between the filled and the empty d levels of Pd, excitations within that shell can absorb light far below it.", "HSE06's band edges were sought on its k-mesh, at points where the ground state's bands lie at or near their edges, and where its own levels pointed to a narrower gap. So a place that symmetry doesn't fix is usually taken from those bands, and is only rough.", "Coordinates of k are in the reciprocal axes of the conventional cell."], "values": {"band_gap_eV": 2.76, "gap_type": "indirect", "valence_top_at": "zone-boundary point k = (0, 0, 1)", "conduction_bottom_at": "near k = (0.29, 0.29, 0)", "least_direct_gap_eV": 3.02, "least_direct_gap_at": "near k = (0.33, 0, 0)", "band_gap_with_spin_orbit_eV": 2.76}, "structure": {"origin_choice": 2, "cell": {"a": 5.927, "c": 10.767}, "sites": [["Ba", "4a", 0, 0.75, 0.125], ["Pd", "8d", 0, 0, 0.5], ["O", "4b", 0, 0.25, 0.375], ["O", "8e", 0, 0.25, 0.1212]], "relaxed_in": "r²SCAN", "starting_structure": "a guess, made by putting other elements into another crystal's structure, and relaxing or resizing it with learned potentials"}, "ground_state": {"method": "r²SCAN", "program": "dft", "energy_above_hull_meV_per_atom": 9, "band_gap_eV": 1.26, "magnetic_order": "none"}, "notes_on_the_results": {"notes": ["Spin–orbit coupling doesn't change the gap in r²SCAN on this structure, and so is taken not to change HSE06's.", "The remaining notes are on the crystal's structure and ground state.", "The crystal's relaxation began in space group P4_12_12 with 24 atoms in the primitive cell, and ended within 0.03 Å of the higher symmetry of space group I4_1/amd."]}, "run_times": {"this_property": ["HSE06 single point with band energies (12 atoms, 75 k-points, bands at 6 k-points): 32 s on 16 vCPUs (AMD EPYC).", "r²SCAN+SOC single point with band energies (12 atoms, 75 k-points, with a search for the band edges over many further k-points): 26 s on 16 vCPUs (AMD EPYC).", "Together these used 15 vCPU-minutes.", "Of these, the runs added for a study of the band edges with spin–orbit coupling (methods run: r²SCAN+SOC) used 6.9 vCPU-minutes.", "A calculation may also rest on runs that weren't added for it."]}}